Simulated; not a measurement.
{"material": "amorphous As₃₈S₆₂", "nominal_atomic_percent": {"As": 38.0, "S": 62.0}, "how_its_cells_were_made": "A learned potential (a NEP) cooled 6 melts of about 100 atoms (starting temperature 1200 K) at 0.7 K/ps, under 0.3 GPa, and another, PET-MAD, annealed them. VASP, in r²SCAN+rVV10 without spin, then relaxed each glass's atoms and volume at 0 K. The melts were cooled under a load, which was chosen to bring six trial glasses near their measured densities. So fast a quench leaves more disorder than a real glass has, and the composition may really crystallise or unmix.", "cell": "Number 6 of 6. One cell's values scatter about the glass's.", "atoms_in_the_cell": {"As": 38, "S": 62}, "structure": {"method": "A learned potential's quench, last relaxed in r²SCAN+rVV10 by our DFT code.", "cubic_cell_side_angstrom": 13.885, "positions_angstrom": {"As": [[4.9, 6.58, 11.46], [5.16, 10.03, 2.57], [6.25, 5.94, 4.97], [4.24, 9.64, 11.85], [3.97, 13.11, 10.42], [5.22, 1.21, 2.48], [11.8, 1.13, 2.57], [2.91, 5.43, 1.24], [0.43, 0.65, 5.12], [10.5, 2.74, 13.32], [12.05, 13.7, 8.84], [8.89, 7.33, 6.5], [2.88, 4.5, 5.14], [6.34, 3.98, 1.27], [4.79, 2.55, 10.83], [9.34, 5.64, 9.45], [2.1, 4.55, 11.84], [10.88, 9.75, 8.18], [5.26, 12.26, 13.66], [7.93, 7.44, 2.33], [6.41, 0.71, 8.33], [11.06, 6.78, 3.7], [10.26, 11.23, 13.61], [11.63, 3.7, 10.22], [13.55, 5.86, 6.06], [1.99, 13.38, 2.58], [0.17, 11.25, 0.75], [1.31, 13.37, 8.17], [8.83, 6.28, 0.29], [11.07, 11.17, 5.27], [2.23, 2.13, 0.25], [7.0, 12.5, 4.59], [2.09, 8.24, 7.24], [2.67, 10.48, 5.06], [12.6, 9.48, 12.87], [1.04, 7.69, 10.76], [9.62, 13.74, 11.7], [9.58, 1.82, 6.74]], "S": [[13.63, 9.05, 1.0], [11.94, 6.22, 1.65], [1.72, 3.63, 1.87], [11.54, 1.08, 12.1], [9.39, 3.39, 9.89], [11.95, 12.19, 0.9], [7.12, 5.98, 11.51], [8.98, 13.16, 13.8], [5.46, 3.96, 9.17], [4.54, 4.51, 13.78], [6.82, 7.98, 5.75], [3.22, 1.31, 9.77], [0.86, 9.23, 5.61], [6.55, 1.18, 10.55], [11.91, 2.95, 1.21], [0.81, 2.77, 12.45], [5.69, 2.76, 7.53], [9.72, 1.59, 3.42], [6.12, 10.96, 12.03], [10.69, 7.58, 0.78], [10.67, 11.74, 11.41], [8.31, 5.35, 7.43], [8.49, 11.77, 2.96], [3.47, 8.92, 3.55], [5.87, 6.52, 2.71], [0.21, 3.84, 7.0], [4.86, 8.39, 10.05], [0.84, 5.47, 10.18], [2.15, 11.94, 9.74], [3.88, 10.73, 0.79], [1.15, 5.71, 4.32], [8.94, 8.56, 8.42], [4.77, 7.92, 13.25], [1.56, 6.09, 13.41], [4.22, 6.2, 5.89], [8.66, 0.43, 8.24], [2.15, 4.33, 7.32], [4.97, 12.01, 3.66], [0.36, 10.96, 12.38], [6.58, 1.72, 0.73], [2.52, 0.99, 4.22], [11.58, 5.62, 8.97], [9.05, 5.74, 3.38], [0.09, 0.82, 9.52], [10.07, 11.69, 7.25], [8.21, 7.5, 12.35], [11.55, 9.1, 6.12], [11.69, 1.66, 7.53], [13.3, 12.21, 7.62], [3.43, 13.2, 12.65], [0.16, 12.7, 3.78], [12.76, 7.78, 11.46], [11.68, 5.07, 5.04], [6.63, 0.82, 4.24], [9.73, 0.28, 5.01], [13.04, 2.22, 4.12], [11.44, 4.58, 12.38], [0.73, 0.65, 1.03], [5.25, 3.4, 3.15], [9.3, 10.26, 4.1], [0.51, 8.75, 8.82], [3.63, 9.94, 7.04]]}}, "density": {"method": "The volume that VASP's r²SCAN+rVV10 gave after the learned potential's quench.", "known_error": "It was about 4% under the measured density in 32 chalcogenide glasses and films.", "g_per_cm3": 3.0}, "thermal_conductivity": {"method": "Calculated by the harmonic theory of Allen and Feldman, in r²SCAN+rVV10 without spin, by our plane-wave PAW DFT code. That relaxed the cell's atoms again at its volume, to 0.003 eV/Å, and found its force constants by perturbation theory, at 300 eV and Γ. They were interpolated to 4×4×4 wavevectors, with the long-ranged forces of the Born charges. A mode's diffusivity sums its couplings to the others by the heat flux, and we gave that sum's delta function a Gaussian's standard deviation of 0.56 meV, which is four spacings of the lower half of the modes. The modes have Bose–Einstein statistics, and the structure is frozen at every temperature. Anharmonicity, the long free paths of sound waves, any electrons' heat and a film's interfaces are left out.", "known_error": "It usually reads low, and it failed its check on changes. For about 35 chalcogenide glasses and films at room temperature, it gave a median of about 0.75 of the measured value, and 0.6 to 1.15 for eight in ten. Most bulk selenides read about 0.7, as did Ge₂Sb₂Te₅, the best-measured film, while one laboratory's films and two Te-rich glasses mostly read high. It followed the changes among bulk Ge–Ga–Se glasses, but among like tellurides it did worse than assuming none. Other temperatures are unchecked, and many such glasses soften or crystallise below 600 K.", "cautions": ["Some of these results are doubtful; see the notes after them."], "at_300_k_w_per_m_k": 0.208, "along_x_y_and_z_at_300_k_w_per_m_k": [0.22, 0.187, 0.219], "by_temperature_w_per_m_k": {"100 K": 0.168, "150 K": 0.188, "200 K": 0.199, "250 K": 0.205, "300 K": 0.208, "400 K": 0.212, "500 K": 0.214, "600 K": 0.216}, "notes_on_the_results": {"cautions": ["In this cell, some interpolated modes away from Γ are imaginary, and are left out."]}}, "dielectric_response": {"method": "Perturbation theory in r²SCAN+rVV10 by our DFT code, on one shifted k-point, with the ions' part from the harmonic modes at Γ. One soft mode can dominate that part in a cell.", "known_error": "These weren't checked against measurements, and defect levels in a quenched cell's gap can inflate them. In 99 chalcogenide cells the electronic constant was a median 6% above that of a method in VASP, and the static one 9%.", "electronic_dielectric_constant": 5.98, "static_dielectric_constant": 8.62, "mean_born_charges_e": {"As": 1.91, "S": -1.17}}, "run_times": ["r²SCAN+rVV10 relaxation, perturbation theory with a field and Allen–Feldman sums in our DFT code (100 atoms): 498 s on 16 vCPUs (AMD EPYC)."]}